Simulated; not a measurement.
{"about": "The threshold displacement energy is the least kinetic energy that one atom of a crystal has to be given for a defect to be left behind. It decides which ions and electrons damage the crystal in plasma etching, ion implantation and electron microscopy, and it depends strongly on the direction of the kick.", "case": "Mo, bonded to 6 S, in MoS2 (2H structure), kicked in one direction (about 3° off [−1 0 1 0], 38° from pointing at a bonded neighbour)", "series": ["Displacing Mo, bonded to 6 S, in MoS2 (2H structure), as the kick's direction (indexed in hexagonal axes) changes", "Displacing an atom A, bonded to 6 X, in crystals AX2 of the 2H structure, with the kick's direction fixed (about 3° off [−1 0 1 0], 38° from pointing at a bonded neighbour), as the crystal changes"], "method": "Born–Oppenheimer molecular dynamics in r²SCAN, in VASP (plane waves to 300 eV, the PAW files Mo_pv, S, the Γ point alone, no spin, and Gaussian smearing of 0.1 eV), in a cell of 150 atoms at the lattice constants of r²SCAN+rVV10. One atom of the relaxed crystal is given the kick, and our own velocity Verlet integrator moves the atoms on VASP's forces. Friction on the half of the atoms that lie farthest from the kick stands in for the rest of the crystal. A trajectory ends once every atom is back on a site of its own element, though not necessarily its first one, or once the damage has stopped changing. What is left is then relaxed, and counts as damage if an atom is still out of place and the cell lies over 0.5 eV above the perfect one. The kick is raised in strides of 20%, or more while no atom gets far, and the first stride that leaves damage is halved. Where an atom first went over 1.8 bonds and came back, at under two thirds of the threshold, the kicks 9.5% on either side are tried too. This is the bulk crystal, in which the next layer stops an atom that would leave a monolayer.", "limits": "The nuclei are classical and start at rest, with no thermal or zero-point motion, which would blur the threshold. The electrons stay in their lowest state without spin, so excited states and doping play no part. The cell as a whole is neutral, though a vacancy and an interstitial in it can take opposite charges. Damage counts as lasting if it's still there at the end, however small the barrier to its healing, so much of it may not survive at room temperature. A stronger kick doesn't always leave more damage, and a narrow window of damage can be missed between the kicks that were tried, or below them.", "tests_of_the_method": "The cell's size, the friction and the rules for ending a trajectory were tested without DFT, on 180 thresholds in eight classical models of Si, diamond, SiC, GaN, CdTe, quartz and MgO, against longer runs in cells of about 4,000 atoms with no friction, and with the damage relaxed in both. Of the thresholds for any damage, 60% were the same and 86% within 20%, but 8% differed by over a factor of 1.5, and those for a vacancy and an interstitial did about as well. In the same models a search in steps of 9.5% found a lower window of damage in a tenth of the cases, a median 30% lower. The PAW files' errors at short range are from two free atoms' energy in r²SCAN, in VASP at 400 eV, less that with all electrons, in PySCF. Of 24 relaxed vacancy–interstitial pairs that were drawn at random (in Al2O3, AlN, GaAs, Ge, MgO, Si3N4, SiC, SiGe, SiO2), and run for 0.5 ps at about 250 K, 24 lasted. ", "lab_check": "In crystals of this sort these thresholds haven't been checked against measurements. In oxides, the same method's least thresholds for O came out 60% and 72% under two measured ones.", "crystal_in_r²SCAN": {"name": "MoS2 (2H structure)", "axes_in_which_directions_are_indexed_Å": {"a": [3.173, 0.0, 0.0], "b": [-1.587, 2.748, 0.0], "c": [0.0, 0.0, 12.435]}, "volume_per_atom_Å³": 18.07, "masses_Da": {"Mo": 95.95, "S": 32.06}, "shortest_distance_between_the_supercell's_images_Å": 15.0, "the_struck_atom's_bonds_Å": {"S": [2.4, 2.4, 2.4, 2.4, 2.4, 2.4]}, "note": "The cell, and so its axes and volume, are r²SCAN+rVV10's.", "the_struck_atom's_Bader_charge": 1.22, "mean_Bader_charges": {"Mo": 1.22, "S": -0.61}}, "direction": {"name": "about 3° off [−1 0 1 0], 38° from pointing at a bonded neighbour", "unit_vector": [-0.847, -0.53, -0.039], "atoms_near_its_line": [{"element": "S", "ahead_Å": 1.77, "aside_Å": 1.62}, {"element": "S", "ahead_Å": 1.89, "aside_Å": 1.48}, {"element": "Mo", "ahead_Å": 2.69, "aside_Å": 1.69}, {"element": "Mo", "ahead_Å": 2.8, "aside_Å": 1.49}, {"element": "S", "ahead_Å": 4.57, "aside_Å": 2.24}, {"element": "S", "ahead_Å": 4.58, "aside_Å": 2.22}, {"element": "S", "ahead_Å": 4.69, "aside_Å": 1.98}]}, "threshold_displacement_energy_in_r²SCAN": {"for_any_lasting_damage": {"eV": 41.0, "between_eV": [39.1, 42.8]}, "for_a_vacancy_and_an_interstitial": {"eV": 49.1, "between_eV": [46.9, 51.4]}, "about": "Each is the middle of the two kicks that it lies between. The second needs an empty site: one that is left over when as many sites as possible are each given an atom of their own, within 0.8 of their shortest bond, or 0.65 for an atom of another element that has a nearer site. The second is usually sought up to three times the first, or 153 eV. The first also counts switched bonds and swapped atoms, if they cost over 0.5 eV. Either counts damage among any of the crystal's elements, and not only the struck one."}, "kicks_tried_in_r²SCAN": [{"kick_eV": 6.91, "outcome": "no damage: the crystal healed", "farthest_move_of_the_struck_atom_Å": 0.77, "most_kinetic_energy_of_another_atom_eV": 1.2, "fs": 48, "steps": 13, "drift_in_energy_as_percent_of_the_kick": 0.1}, {"kick_eV": 11.9, "outcome": "no damage: the crystal healed", "farthest_move_of_the_struck_atom_Å": 1.09, "most_kinetic_energy_of_another_atom_eV": 2.6, "fs": 167, "steps": 43, "drift_in_energy_as_percent_of_the_kick": -0.2}, {"kick_eV": 17.2, "outcome": "no damage: the crystal healed", "farthest_move_of_the_struck_atom_Å": 1.34, "most_kinetic_energy_of_another_atom_eV": 4.1, "fs": 169, "steps": 54, "drift_in_energy_as_percent_of_the_kick": -0.2}, {"kick_eV": 20.6, "outcome": "no damage: the crystal healed", "farthest_move_of_the_struck_atom_Å": 1.48, "most_kinetic_energy_of_another_atom_eV": 4.5, "fs": 210, "steps": 70, "drift_in_energy_as_percent_of_the_kick": -0.2}, {"kick_eV": 24.8, "outcome": "no damage: the crystal healed", "farthest_move_of_the_struck_atom_Å": 1.66, "most_kinetic_energy_of_another_atom_eV": 4.9, "fs": 188, "steps": 63, "drift_in_energy_as_percent_of_the_kick": -0.2}, {"kick_eV": 29.7, "outcome": "no damage: the crystal healed", "farthest_move_of_the_struck_atom_Å": 2.55, "most_kinetic_energy_of_another_atom_eV": 5.9, "fs": 416, "steps": 123, "drift_in_energy_as_percent_of_the_kick": -0.3}, {"kick_eV": 35.7, "outcome": "no damage: the crystal healed", "farthest_move_of_the_struck_atom_Å": 3.03, "most_kinetic_energy_of_another_atom_eV": 7.0, "fs": 506, "steps": 150, "drift_in_energy_as_percent_of_the_kick": -0.7}, {"kick_eV": 39.1, "outcome": "no damage: the crystal healed, after 2 Mo atoms had changed places", "farthest_move_of_the_struck_atom_Å": 4.11, "most_kinetic_energy_of_another_atom_eV": 7.6, "fs": 1090, "steps": 272, "drift_in_energy_as_percent_of_the_kick": -1.2}, {"kick_eV": 42.8, "outcome": "damage with no empty site (atoms between sites or sharing one: 1 S; atoms on another element's site: 1 Mo)", "farthest_move_of_the_struck_atom_Å": 3.87, "most_kinetic_energy_of_another_atom_eV": 8.2, "fs": 1430, "steps": 335, "drift_in_energy_as_percent_of_the_kick": -1.4}, {"kick_eV": 46.9, "outcome": "damage with no empty site (atoms between sites or sharing one: 1 Mo; atoms on another element's site: 1 S)", "farthest_move_of_the_struck_atom_Å": 4.09, "most_kinetic_energy_of_another_atom_eV": 8.9, "fs": 1065, "steps": 276, "drift_in_energy_as_percent_of_the_kick": -1.3}, {"kick_eV": 51.4, "outcome": "damage (empty sites: 1 Mo; atoms between sites or sharing one: 2 S; atoms on another element's site: 1 Mo)", "farthest_move_of_the_struck_atom_Å": 4.05, "most_kinetic_energy_of_another_atom_eV": 9.5, "fs": 1314, "steps": 313, "drift_in_energy_as_percent_of_the_kick": -1.0}], "course_of_the_weakest_damaging_kick_in_r²SCAN": {"kick_eV": 42.8, "columns": ["fs", "the struck atom's distance from its site, Å", "its kinetic energy, eV", "the cell's potential energy, eV"], "rows": [[6.14, 0.56, 38.24, 4.44], [10.11, 0.89, 31.03, 10.5], [14.62, 1.22, 21.61, 15.0], [19.99, 1.53, 13.12, 16.05], [31.39, 2.0, 5.62, 19.42], [45.82, 2.4, 2.57, 23.11], [69.65, 2.86, 1.79, 33.71], [102.13, 3.42, 1.47, 29.59], [153.04, 3.68, 0.21, 27.22], [228.46, 3.6, 0.66, 26.37], [340.56, 3.21, 0.19, 27.43], [512.82, 3.03, 0.25, 24.41], [765.1, 3.06, 0.3, 21.85], [1147.15, 3.38, 0.04, 16.44]], "highest_potential_energy": {"eV": 33.98, "as_percent_of_the_kick": 79, "fs": 74.4, "the_struck_atom's_distance_from_its_site_Å": 2.95}, "most_kinetic_energy_of_another_atom": {"element": "S", "eV": 8.24, "fs": 24.9}, "closest_approaches_Å": {"Mo–Mo": 1.9, "Mo–S": 1.8, "S–S": 1.78}, "error_of_the_PAW_files_for_two_free_atoms_that_close_as_percent_of_the_kick": {"Mo–Mo": 0.0, "Mo–S": -0.1, "S–S": -0.3}}, "what_it_leaves_in_r²SCAN": {"kick_eV": 42.8, "the_struck_atom_ends": "on a site of S, 3.2 Å from its start", "empty_sites": [], "atoms_out_of_place": 2, "those_atoms": [{"atom": "the struck Mo (number 0)", "moved_Å": 3.2, "nearest_site": "S", "from_that_site_Å": 0.93, "neighbours_Å": [["S", 2.17], ["S", 2.53], ["S", 2.53], ["Mo", 2.55], ["S", 2.75], ["Mo", 2.91], ["S", 3.09]]}, {"atom": "another S (number 63)", "moved_Å": 1.42, "nearest_site": "Mo", "from_that_site_Å": 1.27, "neighbours_Å": [["Mo", 2.17], ["S", 2.3], ["S", 2.33], ["Mo", 3.07], ["Mo", 3.18]]}], "atoms_that_took_a_like_atom's_site": 0, "stored_as_percent_of_the_kick": 21}, "energies_by_method": {"about": "Single points in VASP, without spin, on the r²SCAN structures from the kick of 42.8 eV, each less the perfect cell's energy in the same method. They show how far the methods agree on the energies behind the threshold, and aren't thresholds themselves.", "potential_energy_of_its_highest_frame": {"r²SCAN": {"eV": 33.98}, "PBEsol": {"eV": 31.76, "percent_over_r²SCAN": -6.5}, "RPBE": {"eV": 32.49, "percent_over_r²SCAN": -4.4}, "HSE06": {"eV": 35.25, "percent_over_r²SCAN": 3.7}, "with_other_settings": {"r²SCAN on four k-points": {"eV": 33.99, "percent_over_r²SCAN": 0.0}}, "the_methods_agree_on_its_sign": true}, "spin": "In r²SCAN, from parallel moments on the atoms around the damage, spin lowers its energy by 0.03 eV (0%), with a net moment of 0.0 μB."}, "projectiles_from_r²SCAN's_threshold_for_any_damage": {"about": "The least energy with which each could hand a free atom of this element 41.0 eV, in one head-on collision. These aren't a real ion's thresholds: it loses energy on its way in and pushes on several atoms at once, but in a compound can hand on more by way of another element's atom.", "ions_eV": {"H": 996.0, "He": 267.0, "B": 113.0, "F": 74.3, "Ar": 49.4, "As": 41.6, "Xe": 42.0}, "electron_keV": 936.0}, "doubts": ["Some of these results are doubtful; see the notes after them."], "structures": {"about": "Lengths are in Å, positions are Cartesian, and atoms are counted from 0.", "primitive_cell": {"symbols": ["Mo", "Mo", "S", "S", "S", "S"], "cell": [[3.1732, 0.0, 0.0], [-1.5866, 2.7481, 0.0], [0.0, 0.0, 12.4355]], "positions": [[0.0, 1.832, 3.1089], [1.5866, 0.916, 9.3266], [0.0, 1.832, 7.7709], [1.5866, 0.916, 4.6646], [1.5866, 0.916, 1.5531], [0.0, 1.832, 10.8823]]}, "struck_atom_of_the_primitive_cell": 0, "supercell_in_primitive_vectors": [[3, 2, -1], [2, 3, 1], [5, 0, 0]], "struck_atom_of_the_supercell": {"number": 0, "starts_at": [0.0, 1.832, 3.109]}, "supercell_after_the_kick_of_42.8_eV": {"symbols": ["Mo", "Mo", "S", "S", "S", "S", "Mo", "Mo", "S", "S", "S", "S", "Mo", "Mo", "S", "S", "S", "S", "Mo", "Mo", "S", "S", "S", "S", "Mo", "Mo", "S", "S", "S", "S", "Mo", "Mo", "S", "S", "S", "S", "Mo", "Mo", "S", "S", "S", "S", "Mo", "Mo", "S", "S", "S", "S", "Mo", "Mo", "S", "S", "S", "S", "Mo", "Mo", "S", "S", "S", "S", "Mo", "Mo", "S", "S", "S", "S", "Mo", "Mo", "S", "S", "S", "S", "Mo", "Mo", "S", "S", "S", "S", "Mo", "Mo", "S", "S", "S", "S", "Mo", "Mo", "S", "S", "S", "S", "Mo", "Mo", "S", "S", "S", "S", "Mo", "Mo", "S", "S", "S", "S", "Mo", "Mo", "S", "S", "S", "S", "Mo", "Mo", "S", "S", "S", "S", "Mo", "Mo", "S", "S", "S", "S", "Mo", "Mo", "S", "S", "S", "S", "Mo", "Mo", "S", "S", "S", "S", "Mo", "Mo", "S", "S", "S", "S", "Mo", "Mo", "S", "S", "S", "S", "Mo", "Mo", "S", "S", "S", "S"], "cell": [[6.3464, 5.4961, -12.4355], [1.5866, 8.2442, 12.4355], [15.8659, 0.0, 0.0]], "positions": [[-1.8, 0.16, 5.16], [1.6, 0.92, 9.33], [0.02, 1.85, 7.78], [1.78, 0.82, 4.77], [1.55, 0.89, 1.69], [0.01, 1.84, 10.88], [3.21, 1.81, 3.14], [4.77, 0.92, 9.34], [3.19, 1.84, 7.78], [4.8, 0.88, 4.67], [4.76, 0.89, 1.56], [3.18, 1.83, 10.89], [1.56, 4.55, 3.17], [3.18, 3.67, 9.34], [1.6, 4.59, 7.79], [3.18, 3.64, 4.69], [3.14, 3.63, 1.59], [1.59, 4.59, 10.89], [6.35, 1.81, 3.11], [7.94, 0.92, 9.33], [6.35, 1.84, 7.78], [7.92, 0.88, 4.66], [7.92, 0.9, 1.55], [6.36, 1.83, 10.89], [4.75, 4.56, 3.12], [6.35, 3.67, 9.33], [4.76, 4.58, 7.78], [6.34, 3.64, 4.67], [6.34, 3.65, 1.57], [4.77, 4.59, 10.89], [3.15, 7.3, 3.12], [4.76, 6.42, 9.33], [3.17, 7.33, 7.77], [4.75, 6.39, 4.67], [4.75, 6.39, 1.57], [3.18, 7.35, 10.88], [9.5, 1.8, 3.12], [11.11, 0.92, 9.3], [9.52, 1.84, 7.76], [11.09, 0.82, 4.67], [11.05, 0.89, 1.54], [9.53, 1.83, 10.87], [7.93, 4.56, 3.12], [9.52, 3.67, 9.32], [7.93, 4.58, 7.77], [9.51, 3.63, 4.67], [9.52, 3.64, 1.57], [7.94, 4.59, 10.88], [6.33, 7.32, 3.12], [7.93, 6.42, 9.32], [6.35, 7.33, 7.77], [7.92, 6.39, 4.67], [7.92, 6.39, 1.57], [6.35, 7.35, 10.87], [4.73, 10.02, 3.1], [6.35, 9.17, 9.3], [4.76, 10.08, 7.75], [6.33, 9.16, 4.67], [6.34, 9.14, 1.56], [4.76, 10.1, 10.85], [12.66, 1.66, 3.1], [14.29, 0.94, 9.32], [12.71, 1.83, 7.74], [15.49, 1.55, 4.29], [14.14, 0.79, 1.42], [12.69, 1.84, 10.86], [11.11, 4.53, 3.13], [12.7, 3.67, 9.31], [11.1, 4.59, 7.76], [12.72, 3.53, 4.65], [12.73, 3.58, 1.61], [11.11, 4.58, 10.87], [9.5, 7.31, 3.13], [11.11, 6.42, 9.32], [9.52, 7.33, 7.76], [11.09, 6.37, 4.68], [11.09, 6.37, 1.58], [9.52, 7.34, 10.87], [7.88, 10.1, 3.11], [9.52, 9.17, 9.31], [7.94, 10.08, 7.74], [9.47, 9.17, 4.66], [9.48, 9.15, 1.58], [7.93, 10.1, 10.85], [6.2, 12.78, 2.88], [7.94, 11.92, 9.28], [6.35, 12.88, 7.71], [7.85, 12.13, 4.6], [7.99, 11.93, 1.52], [6.35, 12.83, 10.83], [14.29, 4.59, 3.16], [15.87, 3.68, 9.33], [14.29, 4.59, 7.77], [15.85, 3.76, 4.82], [15.82, 3.53, 1.78], [14.27, 4.58, 10.87], [12.67, 7.3, 3.13], [14.28, 6.42, 9.33], [12.7, 7.33, 7.77], [14.25, 6.42, 4.7], [14.26, 6.38, 1.58], [12.69, 7.33, 10.87], [11.1, 10.04, 3.12], [12.7, 9.16, 9.32], [11.11, 10.08, 7.76], [12.68, 9.13, 4.67], [12.67, 9.11, 1.56], [11.1, 10.08, 10.87], [9.63, 12.82, 3.09], [11.11, 11.91, 9.32], [9.54, 12.84, 7.76], [11.14, 11.86, 4.67], [11.15, 11.85, 1.54], [9.51, 12.82, 10.86], [15.84, 7.3, 3.13], [17.46, 6.42, 9.33], [15.87, 7.33, 7.78], [17.43, 6.41, 4.69], [17.42, 6.36, 1.59], [15.86, 7.33, 10.88], [14.26, 10.04, 3.11], [15.87, 9.16, 9.33], [14.28, 10.08, 7.77], [15.84, 9.14, 4.67], [15.84, 9.11, 1.55], [14.28, 10.08, 10.88], [12.71, 12.78, 3.11], [14.28, 11.91, 9.33], [12.7, 12.83, 7.77], [14.28, 11.87, 4.66], [14.27, 11.87, 1.54], [12.7, 12.82, 10.88], [17.42, 10.04, 3.1], [19.04, 9.17, 9.31], [17.45, 10.07, 7.76], [19.01, 9.13, 4.66], [19.01, 9.1, 1.55], [17.46, 10.08, 10.87], [15.84, 12.79, 3.1], [17.45, 11.91, 9.31], [15.86, 12.83, 7.77], [17.41, 11.86, 4.64], [17.37, 11.85, 1.51], [15.88, 12.82, 10.88], [18.94, 12.78, 3.05], [20.62, 11.92, 9.28], [19.02, 12.83, 7.75], [20.54, 11.91, 4.6], [20.48, 11.79, 1.47], [19.05, 12.83, 10.86]]}}, "notes_on_the_results": {"doubts": ["At 42.8 eV a site of Mo is filled only by an atom of S that is 0.53 bonds from it, and could also be called empty, so the threshold for a vacancy may rest on our rule for an empty site.", "At 46.9 eV a site of S is filled only by an atom of Mo that is 0.51 bonds from it, and could also be called empty, so the threshold for a vacancy may rest on our rule for an empty site."]}, "run_times": ["r²SCAN+rVV10 relaxation of the crystal's own cell in VASP (6 atoms): 153 s on 16 vCPUs (AMD EPYC).", "r²SCAN relaxation in VASP (150 atoms): 508 s on 32 vCPUs (AMD EPYC).", "a leg of a r²SCAN trajectory in VASP, 26 runs (150 atoms): 802 to 3,695 s each on 32 vCPUs (AMD EPYC, Intel Xeon).", "r²SCAN relaxation after a trajectory, in VASP, 3 runs (150 atoms): 480 to 627 s each on 32 vCPUs (AMD EPYC, Intel Xeon).", "single points in VASP (r²SCAN, PBEsol, RPBE), 3 runs (150 atoms): 224 to 484 s each on 32 vCPUs (AMD EPYC, Intel Xeon).", "single point in VASP (r²SCAN), 4 runs (150 atoms): 334 to 1,852 s each on 32 vCPUs (AMD EPYC, Intel Xeon).", "single points in VASP (r²SCAN, HSE06), 3 runs (150 atoms): 2,510 to 3,669 s each on 32 vCPUs (AMD EPYC).", "r²SCAN single point in VASP, with Bader's charges by critic2 (150 atoms): 210 s on 32 vCPUs (AMD EPYC)."]}